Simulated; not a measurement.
{"formula": "Hg3CdTe4", "space_group": "P-43m", "property": "a calculation that gave no result", "of": {"calculation": "the Boltzmann equation for a metal", "settings": {"spin-orbit": false, "functional": "r2SCAN"}}, "method": {"name": "An attempt at harmonic phonons and their coupling to the electrons by linear response in r²SCAN, without spin–orbit coupling, and then at the Boltzmann equation", "program": "dft"}, "caution": "The crystal's structure or ground state is in some doubt; see the notes after the results.", "structure": {"cell": {"a": 6.525}, "sites": [["Hg", "3c", 0, 0.5, 0.5], ["Cd", "1a", 0, 0, 0], ["Te", "4e", 0.2496, 0.2496, 0.2496]], "relaxed_in": "r²SCAN+rVV10", "starting_structure": "a calculated one from the Materials Project"}, "ground_state": {"method": "r²SCAN+rVV10", "program": "dft", "energy_above_hull_meV_per_atom": 4, "magnetic_order": "none"}, "notes_on_the_results": {"notes": ["No value is given. The calculation couldn't be completed. There were 2 runs, in which the phonons' mesh, the k-points and the Fermi surface's mesh stood for supercells of the following widths. At 11, 34 and 91 Å, the run couldn't be completed. At 13, 39 and 92 Å, the same happened. For the linear response, the crystal was first relaxed again in r²SCAN, where its volume is 2.1% larger. The second relaxation and the linear response have no dispersion forces.", "The remaining notes are on the crystal's structure and ground state.", "The ground state's bands, in r²SCAN+rVV10, touch or overlap only slightly, and that functional can close a real gap."]}, "run_times": {"this_calculation": ["r²SCAN single point (8 atoms, 32 k-points): 4 s on 4 vCPUs (AMD EPYC 9R45).", "r²SCAN relaxation (8 atoms, 128 k-points, 4 steps): 3 s on one H100 GPU.", "r²SCAN relaxation (8 atoms, 500 k-points, 2 steps): 13 s on 4 vCPUs (AMD EPYC 9R45).", "r²SCAN DFPT electron–phonon coupling with its ground state, Boltzmann resistivity and Eliashberg equations, stopped by an error (8 atoms, 108 k-points, 4-point q-mesh): 14 min on 16 vCPUs (AMD EPYC).", "r²SCAN DFPT electron–phonon coupling with its ground state, Boltzmann resistivity and Eliashberg equations, stopped by an error (8 atoms, 6×6×6 k-mesh, 2×2×2 q-mesh): 31 min on 60 vCPUs (Intel Xeon).", "Together these used 35 vCPU-hours and 3 s of an H100."]}}